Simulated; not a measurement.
{"material": "amorphous Zr₃₆Al₃₄Hf₃₀ oxide", "family": "amorphous high-κ oxides", "design": {"base": "Zr", "second": "Al", "second_percent": 34, "third": "Hf", "third_percent": 30, "fourth": null, "fourth_percent": 0, "nitrogen": 0}, "nominal_atomic_percent": {"Al": 12.01, "Hf": 10.6, "O": 64.66, "Zr": 12.72}, "method": "One cell of this glass, which learned potentials quenched from the melt and DFT then relaxed. One cell's values scatter about the glass's. Springs kept the hot anions from pairing. So fast a quench leaves more disorder than a real glass has, and the composition may really crystallise or unmix. VASP then calculated the cells in r²SCAN+rVV10 at one k-point, without spin. A cell counts as relaxed if no force is over 0.15 eV/Å. A learned potential proposes how the ions follow a strain or a field, and directions in which it slides are pinned. That can leave one cell's modulus a fifth too high. The moduli are Voigt's averages, an upper bound. Neighbours are counted within 1.32 times the cation's usual distance to its three nearest anions, and their means are over the cations. The mean bond length averages each kind of bond's median. The formation energy is from the elements' crystals and molecules, whose runs had their own cutoff and k-meshes, with no correction. The electrons' responses are plain r²SCAN's. The spectrum is of independent electrons on a finer mesh, with the empty bands raised by HSE06's shift. Tauc's line is fitted where α is 30,000 to 200,000 per cm, and no gap is given where it ends well below the cells' lowest transitions. The index is at 633 nm, from ε∞ in a finite field, with that spectrum's dispersion.", "check_against_measurements": {"summary": "Against measurements on dense films and bulk glasses of oxides and oxynitrides, this method's mean error, and its root-mean-square error in a change, were: density 1% low and 5% (45 cases); Young's modulus 18% low and 21% (29 cases); index 1% high and 3% (34 cases); dielectric constant κ 3% low and 37% (76 cases); Tauc gap 13% low and 23% (31 cases, and 1 with no value). Over amorphous materials of all sorts, they were 1% high and 2% for 50 bond lengths, and 1% high and 13% for 53 coordination numbers. No formation energy or thermal conductivity was compared.", "properties": {"density": {"bar": "met", "least_change_taken_as_resolved": "12%"}, "Young's modulus": {"bar": "missed, with an error in a change of 21% (23% among films), against a bar of 11% and 64% for predicting no change", "least_change_taken_as_resolved": "26%"}, "refractive index": {"bar": "missed, with an error in a change of 4.1% among films, against a bar of 3.5% and 19% for predicting no change", "least_change_taken_as_resolved": "7%"}, "dielectric constant κ": {"bar": "missed, with an error in a change of 37% (45% among films), against a bar of 15% and 90% for predicting no change", "least_change_taken_as_resolved": "57%"}, "Tauc gap": {"bar": "missed, with an error in a change of 23%, against a bar of 9% and 39% for predicting no change", "least_change_taken_as_resolved": "26%"}, "mean bond length": {"bar": "missed, with an error in a change of 2.7% among films, against a bar of 2% and 22% for predicting no change", "least_change_taken_as_resolved": "4%"}, "mean coordination number": {"bar": "missed, with an error in a change of 13% (15% among films), against a bar of 10% and 69% for predicting no change", "least_change_taken_as_resolved": "17%"}}}, "known_limit": "In the comparison with measurements, five of nine films with much La or Zr had a calculated κ of 1.6 to 1.8 times the measured one, though two of LaLuO₃ had a third too little. So a rise in κ that comes from adding either may not be real.", "atoms_in_the_cell": {"Al": 12, "Hf": 11, "O": 66, "Zr": 13}, "density_g_per_cm3": 6.382, "youngs_modulus_gpa": 144.623, "mean_coordination": 5.944, "mean_bond_length_angstrom": 2.046, "formation_energy_ev_per_atom": -3.526, "bulk_modulus_gpa": 134.579, "shear_modulus_gpa": 54.744, "failures": [], "structure_from_the_learned_potential": {"cubic_cell_side_angstrom": 10.58, "positions_angstrom": {"Al": [[7.627, 0.607, 10.125], [0.242, 2.74, 8.021], [7.527, 7.511, 1.638], [3.646, 4.415, 4.565], [0.677, 7.964, 3.377], [5.818, 4.384, 2.206], [9.063, 4.974, 7.165], [7.82, 3.648, 4.68], [7.134, 0.995, 4.756], [9.944, 8.606, 6.4], [4.016, 7.836, 7.807], [8.049, 2.309, 1.872]], "Hf": [[4.64, 7.658, 2.802], [9.352, 7.759, 9.905], [2.419, 7.088, 5.395], [0.499, 0.437, 5.097], [9.576, 5.37, 2.445], [4.058, 10.217, 9.855], [0.71, 3.56, 4.926], [4.596, 2.498, 0.25], [2.579, 10.301, 2.552], [0.54, 9.954, 8.834], [2.333, 5.008, 1.872]], "O": [[6.132, 2.546, 1.779], [4.095, 6.236, 4.592], [4.457, 9.592, 3.381], [1.327, 0.565, 1.155], [7.02, 4.89, 9.017], [3.322, 1.398, 9.634], [5.211, 2.892, 8.659], [3.941, 1.021, 1.765], [2.509, 9.188, 8.993], [7.232, 7.765, 9.564], [0.387, 9.68, 3.091], [6.561, 4.609, 3.85], [9.346, 9.885, 5.271], [0.285, 2.052, 6.363], [4.087, 4.28, 2.856], [9.44, 5.88, 8.638], [1.893, 5.157, 4.112], [8.798, 6.183, 0.572], [2.759, 3.292, 0.821], [8.523, 7.12, 3.158], [5.151, 4.453, 0.395], [2.46, 8.139, 3.527], [2.62, 6.447, 7.299], [7.311, 2.277, 5.977], [1.863, 5.648, 10.418], [6.099, 7.494, 4.312], [2.451, 0.173, 4.566], [6.192, 6.266, 1.599], [0.721, 7.443, 8.96], [5.653, 7.077, 7.288], [0.635, 1.352, 9.063], [8.221, 7.709, 6.258], [1.97, 3.561, 8.069], [0.579, 6.68, 2.207], [0.493, 1.946, 3.825], [5.061, 9.308, 8.336], [7.801, 0.565, 1.35], [7.76, 2.404, 9.984], [3.377, 9.154, 0.951], [7.256, 0.416, 8.337], [9.765, 1.916, 1.254], [0.49, 8.894, 0.208], [9.474, 4.376, 4.208], [0.389, 7.625, 5.15], [8.032, 2.175, 3.66], [3.951, 1.032, 6.878], [4.087, 7.092, 9.481], [8.763, 8.638, 1.12], [0.071, 3.795, 9.62], [4.768, 4.303, 6.077], [8.223, 4.065, 1.539], [5.775, 0.519, 10.572], [5.439, 1.128, 4.238], [3.577, 8.549, 6.162], [2.687, 3.136, 5.365], [0.165, 4.814, 6.644], [3.406, 6.676, 1.537], [7.71, 4.881, 6.106], [0.485, 4.121, 1.782], [6.492, 9.882, 5.908], [8.98, 3.323, 7.911], [0.754, 9.76, 6.843], [9.322, 8.849, 8.09], [7.436, 10.27, 3.568], [6.149, 8.706, 1.802], [9.284, 10.418, 9.958]], "Zr": [[4.372, 10.393, 5.432], [0.965, 2.417, 0.423], [1.106, 5.506, 8.523], [9.864, 10.384, 1.372], [3.654, 2.909, 7.253], [8.662, 4.3, 10.044], [7.058, 2.437, 7.977], [5.848, 0.247, 2.255], [6.0, 5.92, 5.65], [7.797, 8.571, 4.459], [2.236, 7.665, 10.546], [7.009, 8.912, 7.71], [5.796, 6.137, 10.001]]}}, "structure_relaxed_by_dft": {"cubic_cell_side_angstrom": 10.562, "positions_angstrom": {"Al": [[7.605, 0.609, 10.107], [0.236, 2.747, 8.003], [7.51, 7.486, 1.62], [3.655, 4.383, 4.546], [0.681, 7.953, 3.373], [5.82, 4.395, 2.185], [9.037, 4.983, 7.162], [7.802, 3.635, 4.677], [7.143, 0.973, 4.769], [9.926, 8.591, 6.396], [4.012, 7.797, 7.775], [8.028, 2.31, 1.871]], "Hf": [[4.632, 7.643, 2.799], [9.342, 7.747, 9.892], [2.413, 7.043, 5.371], [0.502, 0.431, 5.096], [9.56, 5.363, 2.443], [4.054, 10.191, 9.817], [0.707, 3.55, 4.92], [4.581, 2.502, 0.248], [2.579, 10.307, 2.548], [0.535, 9.951, 8.827], [2.335, 4.998, 1.861]], "O": [[6.124, 2.554, 1.766], [4.102, 6.206, 4.568], [4.444, 9.579, 3.368], [1.314, 0.561, 1.149], [7.024, 4.854, 8.971], [3.312, 1.396, 9.615], [5.187, 2.902, 8.647], [3.93, 1.048, 1.784], [2.489, 9.194, 8.984], [7.214, 7.751, 9.573], [0.381, 9.666, 3.098], [6.549, 4.609, 3.843], [9.323, 9.876, 5.276], [0.289, 2.048, 6.353], [4.088, 4.267, 2.835], [9.425, 5.885, 8.634], [1.895, 5.149, 4.111], [8.776, 6.173, 0.576], [2.751, 3.292, 0.806], [8.494, 7.084, 3.153], [5.14, 4.459, 0.366], [2.463, 8.121, 3.528], [2.635, 6.428, 7.282], [7.311, 2.269, 5.975], [1.851, 5.64, 10.406], [6.077, 7.506, 4.328], [2.454, 0.167, 4.567], [6.174, 6.248, 1.593], [0.729, 7.442, 8.936], [5.652, 7.024, 7.316], [0.624, 1.365, 9.045], [8.212, 7.691, 6.251], [1.958, 3.558, 8.045], [0.586, 6.68, 2.189], [0.498, 1.935, 3.81], [5.049, 9.278, 8.3], [7.779, 0.567, 1.348], [7.731, 2.404, 9.973], [3.375, 9.151, 0.95], [7.229, 0.422, 8.325], [9.731, 1.925, 1.243], [0.477, 8.885, 0.203], [9.457, 4.36, 4.2], [0.384, 7.615, 5.143], [8.013, 2.17, 3.655], [3.954, 1.01, 6.872], [4.058, 7.099, 9.467], [8.755, 8.615, 1.136], [0.074, 3.801, 9.606], [4.763, 4.288, 6.066], [8.195, 4.067, 1.547], [5.755, 0.517, 10.559], [5.447, 1.121, 4.238], [3.596, 8.503, 6.133], [2.689, 3.112, 5.344], [0.156, 4.8, 6.637], [3.403, 6.666, 1.529], [7.692, 4.859, 6.099], [0.482, 4.116, 1.776], [6.505, 9.87, 5.893], [8.976, 3.324, 7.902], [0.755, 9.745, 6.837], [9.301, 8.837, 8.083], [7.447, 10.251, 3.552], [6.144, 8.687, 1.806], [9.258, 10.405, 9.946]], "Zr": [[4.371, 10.355, 5.419], [0.959, 2.414, 0.423], [1.107, 5.501, 8.511], [9.835, 10.367, 1.383], [3.64, 2.892, 7.238], [8.657, 4.29, 10.036], [7.04, 2.466, 7.972], [5.836, 0.252, 2.26], [5.993, 5.906, 5.632], [7.794, 8.552, 4.441], [2.222, 7.659, 10.55], [7.004, 8.908, 7.701], [5.78, 6.124, 9.935]]}}, "run_times": ["melt and quench on the learned potential PET-MAD-S 1.6 (with VASP's single points, to correct its pressure), 6 runs (99 to 102 atoms): 4,374 to 6,365 s each on 4 vCPUs (Intel Xeon).", "r²SCAN+rVV10 relaxation in VASP, 6 runs (99 to 102 atoms): 339 to 1,924 s each on 16 vCPUs (AMD EPYC, Intel Xeon).", "r²SCAN response to a field in VASP, 4 runs (99 to 102 atoms): 1,409 to 1,954 s each on 16 vCPUs (AMD EPYC).", "r²SCAN+rVV10 force constants in VASP, 4 runs (99 to 102 atoms): 483 to 690 s each on 16 vCPUs (AMD EPYC, Intel Xeon).", "r²SCAN+rVV10 elastic constants in VASP, 6 runs (99 to 102 atoms): 685 to 1,039 s each on 16 vCPUs (AMD EPYC, Intel Xeon).", "HSE06 levels in VASP, 4 runs (99 to 102 atoms): 132 to 243 s each on 16 vCPUs (AMD EPYC, Intel Xeon).", "r²SCAN optical spectrum in VASP, 4 runs (99 to 102 atoms): 640 to 1,505 s each on 16 vCPUs (AMD EPYC, Intel Xeon)."]}